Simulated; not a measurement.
{"formula": "CaCdSn2Se4", "space_group": "P2/m", "property": "point defect", "of": {"defect": "F on Se's site", "site": ["Se", "2n", 0.2494, 0.5, 0.2411]}, "method": {"name": "HSE06 supercell at one k-point, with the atoms held where r²SCAN+rVV10 left them after a search in PBEsol, and corrected for its size", "program": "VASP 6.6.1, with our DFT code for the band gap and the permittivities, and pydefect 0.10.1 for the correction", "known_error": "Twenty donors' levels were 0.13 eV from measured ones on average, but the eight deeper than 0.1 eV were 0.3 off and the worst 1.2; those tests had no host whose gap r²SCAN closes."}, "notes": ["A shallow level's depth isn't the hybrid's own, since the model takes its mass and permittivity from the study in r²SCAN.", "The values leave out spin–orbit coupling."], "caution": "Some of these results are doubtful; see the notes after them.", "values": {"host_band_gap_eV": 0.27, "stable_charges": [1, 0], "transition_levels": [{"charges": "+1/0", "above_valence_band_eV": 0.27, "below_conduction_band_eV": 0.0, "kind": "shallow donor"}]}, "structure": {"cell": {"a": 7.232, "b": 4.174, "c": 7.271, "beta": 109.65}, "sites": [["Ca", "1a", 0, 0, 0], ["Cd", "1e", 0.5, 0.5, 0], ["Sn", "1f", 0, 0.5, 0.5], ["Sn", "1g", 0.5, 0, 0.5], ["Se", "2m", 0.2599, 0, 0.764], ["Se", "2n", 0.2494, 0.5, 0.2411]], "relaxed_in": "r²SCAN+rVV10", "starting_structure": "a calculated one from the Alexandria database"}, "ground_state": {"method": "r²SCAN+rVV10", "program": "our DFT code", "energy_above_hull_meV_per_atom": 81, "magnetic_order": "none"}, "notes_on_the_results": {"notes": ["Charges from +1 to −3 were calculated, in a supercell of 48 atoms whose images lie 11.0 Å apart. There, at one mean-value k-point, away from Γ, VASP relaxed 21 defect structures with PBEsol, and then, with r²SCAN+rVV10, the best at each charge that the defect held. A relaxation stops, often at its first step in the second functional, once it is predicted to gain under 4 meV more in the first or 8 meV in the second, and that gain is counted. One that runs out of steps may have up to 50 meV left. The size correction (after Kumagai and Oba) uses a static permittivity of 91 to 124 by axis, from our DFT code's perturbation theory with r²SCAN. That functional gives this crystal next to no gap, so the permittivity is a rough one, from a coarse k-mesh that avoids the points of high symmetry, and with the response to a field in HSE06. Of two sites it is on the one that is lowest at a charge of +1, by 0.62 eV in PBEsol. Its other charges were started only there, and on another site its levels may differ.", "VASP then ran HSE06 on two of the defect's structures and on the perfect cell, with the atoms held. Those are the states that were stable in r²SCAN or might become so, and the hybrid hasn't tested any other charge. The valence-band top is the perfect cell's highest level, moved by r²SCAN's step from its k-point to the true top, and the gap of 0.3 eV is HSE06's by our DFT code.", "As the Fermi level rises through the gap, the defect's charge goes from +1 to 0. (+1/0) is shallow: no deeper state of its electron was found, and a hydrogen-like model with a calculated band mass of 0.19 free-electron masses binds it by under 0.01 eV. No negative state was found to be stable in the gap.", "Counting from the valence-band top, the study from r²SCAN+rVV10's energies, in the same gap, has (+1/0) shallow, under 0.01 eV from the conduction-band bottom by a hydrogen-like model.", "At a charge of +1, it has 2 Ca at 2.20 Å and 1 Sn at 2.97 Å, where Se had 1 Cd at 2.91 Å, 2 Ca at 2.92 Å and 3 Sn at 2.98 to 3.01 Å (of which 1 Cd is now 3.45 Å away and 2 Sn are now 3.58 to 3.68 Å away), and lies 0.9 Å off the site.", "With so narrow a gap in r²SCAN the bands are far from parabolic, so the band mass is rough, and so is a shallow level's depth. Only the nearest neighbours are listed, so longer bonds may be left out.", "In r²SCAN+rVV10 the crystal's bands meet or nearly do, so its step to the valence-band top is rough.", "The remaining notes are on the crystal's structure and ground state.", "The ground state's bands, in r²SCAN+rVV10, touch or overlap only slightly, and that functional can close a real gap."]}, "run_times": {"this_property": ["Our DFT code, r²SCAN single point, 2 runs (8 atoms): 12 s (48 k-points) and 30 s (200 k-points) on 4 vCPUs (Intel Xeon).", "Our DFT code, r²SCAN single point with band energies, 2 runs (8 atoms, 120 k-points): 12 s (bands at 193 k-points) and 49 s (bands at 951 k-points) on 16 vCPUs.", "Our DFT code, r²SCAN single point with band energies, 2 runs (8 atoms): 22 s (120 k-points, bands at 10 k-points) and 24 s (96 k-points, bands at 4 k-points) on 4 vCPUs (Intel Xeon).", "Our DFT code, HSE06 single point with band energies, 2 runs (8 atoms, 80 k-points): 1.9 min (bands at 2 k-points) and 3.8 min (bands at 5 k-points) on 16 vCPUs.", "Our DFT code, r²SCAN DFPT permittivity and Born charges with their ground state (8 atoms, 48 k-points): 2.9 min on 16 vCPUs (Intel Xeon).", "Our DFT code, HSE06 DFPT permittivity and Born charges with their ground state (8 atoms, 48 k-points): 14 min on 32 vCPUs (Intel Xeon).", "Our DFT code, r²SCAN DFPT Γ-point phonons with their ground state (8 atoms, 48 k-points): 8.3 min on 16 vCPUs (Intel Xeon).", "pydefect, finite-size charge corrections, 22 runs: 1 to 4 s each on 4 vCPUs (AMD EPYC), summing to 58 s.", "Its runs, timed or not, include those on the perfect crystal, and the semilocal search for the defect's structures."]}}